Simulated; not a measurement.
{"reaction": "HfF4(OMe2) → HfF4 + Me2O", "what": "Loss of OMe2 from (dimethyl ether)tetrafluorohafnium as a neutral molecule, in the gas", "ligands": {"OMe2": "dimethyl ether"}, "about": "Each species is calculated as one uncharged molecule in vacuum, in its lowest form found, whatever its form in a real solid, liquid or vapour. Molecules are chosen to fill series, and some have never been made.", "series": ["Loss of OMe2 from MF4(OMe2) as a neutral molecule, in the gas", "Loss of L from HfF4L as a neutral molecule, in the gas", "Loss of OMe2 from Hf(OMe2)Z4 as a neutral molecule, in the gas"], "method": {"program": "The DFT code, in Gaussian basis sets, with all electrons and scalar relativity (X2C).", "structures": "Shapes, conformers and spins were searched with the learned potential OrbMol-v2. The lowest few of each spin were then relaxed in PBE0-D3(BJ), which also gave the harmonic vibrations. That used x2c-TZVPPall on C and H, and the energies' basis on other atoms.", "energies": "Single points on those structures, each with a search for lower electronic states, in x2c-TZVPPall (quadruple zeta from K on) with added diffuse functions, and with no counterpoise correction. Open shells are unrestricted, and so is a singlet where that lowers it. Each species has the spin that is lowest in ωB97M-V, which is the main method. ωB97M(2) is a double hybrid.", "CCSD(T)": "On restricted Hartree–Fock orbitals, in x2c-TZVPPall, plus MP2's change on going to x2c-QZVPPall with added diffuse functions. Hf to Hg instead have cc-pwCVTZ-PP and cc-pwCVQZ-PP, with core potentials. The valence is correlated, with any shells just under it, and the rest is frozen. It isn't extrapolated to a complete basis.", "thermal_terms": "An ideal gas at 1 bar, of rigid rotors with PBE0-D3(BJ)'s unscaled harmonic vibrations. The entropy of modes under about 100 cm⁻¹ is damped by Grimme's formula. Only one conformer counts, so entropies and free energies of floppy molecules are rough. All the methods share these terms, and the spin–orbit shift.", "charges_and_bond_orders": "Intrinsic charges and spin populations come from the DFT code's own form of intrinsic atomic orbitals, and bond orders are Wiberg–Mayer indices in similar orbitals.", "spin_orbit_coupling": "Its shift is that of self-consistent two-component PBE0, in a triple-zeta basis with spin–orbit core potentials on heavy atoms. A light degenerate radical has its first-order lowering instead, and a free F, Cl or Br atom has its hydride's shift plus that lowering (an atom's from the DFT code's built-in PBE atom)."}, "check_against_measurements": "This reaction counts as unchecked, as the check had too few cases like it. On 25 measured binding enthalpies of neutral ligands (mostly CO on transition metals, and amines and ethers on group 13), ωB97M-V is off by a mean of 13 kJ/mol (12%), and misses the marks that were set beforehand.", "check_of_the_search": "Of 139 random reactions that were searched again, with 2.5 times the effort and other random starts, 0 of 263 species and 2 of 32 saddles came out over 4 kJ/mol lower. The largest fall in a barrier was 41 kJ/mol (13%). The reaction enthalpies moved by a mean of 0.1 kJ/mol (0.04%). That leaves out 1 whose repeat hadn't ended.", "products_less_reactants": {"enthalpy_at_298_K_kJ_per_mol": {"ωB97M-V": 88.3, "PBE0-D3(BJ)": 77.5, "r²SCAN-D4": 83.7, "ωB97M(2)": 90.5, "CCSD(T)": 91.1}, "agreement": "The 5 values agree on its sign. They span 14 kJ/mol, or 15% of ωB97M-V's.", "its_parts_kJ_per_mol": {"ωB97M-V electronic energy": 95.8, "spin–orbit shift": -0.2, "PBE0-D3(BJ) zero-point energy": -6.7, "heating to 298 K": -0.7}, "PBE0-D3(BJ)_entropy_at_298_K_J_per_mol_K": 141, "ωB97M-V_Gibbs_energy_at_1_bar_kJ_per_mol": {"298 K": 46, "500 K": 16, "700 K": -14}, "D3(BJ)_dispersion's_part_of_PBE0's_value_kJ_per_mol": 11.2}, "the_broken_bond_in_PBE0-D3(BJ)": {"ligand": "OMe2", "distances_Å": {"Hf–O": 2.342}, "bond_order": 0.26, "relaxed_force_constant_N_per_m": 77, "ligand's_intrinsic_charge_e": 0.15, "ligand's_Bader_charge_e": 0.06, "electronic_energy_to_part_the_unrelaxed_fragments_kJ_per_mol": 112, "their_relaxation_afterwards_kJ_per_mol": {"the rest": -24, "the ligand": -3}}, "ceilings_on_the_rate": {"method": "A rough ceiling, as no path was searched: the equilibrium constant, times the rate at which the two products would rejoin if every collision of hard spheres 5 Å across did so, and at most kT/h. A barrier to rejoining, a change of spin or the need to line up makes the real rate lower, perhaps by powers of ten. It's the forward rate alone, in the high-pressure limit, so a small molecule at a reactor's pressure can be far slower, and a surface far faster. The rates aren't checked against measurements, and an error of 10 kJ/mol changes one 8-fold at 300 °C. The methods share their entropies, whose error can be tenfold too, and isn't in the spread.", "200 °C": {"log10_of_the_rate_per_s": {"ωB97M-V": 7.6, "PBE0-D3(BJ)": 8.8, "r²SCAN-D4": 8.1, "ωB97M(2)": 7.3, "CCSD(T)": 7.3}, "spread_across_methods_in_powers_of_ten": 1.5, "in_ωB97M-V": {"set_by": "the products' parting", "ΔH_kJ_per_mol": 86, "log10_of_the_prefactor_of_exp(−ΔH/RT)_per_s": 17.0}}, "300 °C": {"log10_of_the_rate_per_s": {"ωB97M-V": 9.3, "PBE0-D3(BJ)": 10.3, "r²SCAN-D4": 9.7, "ωB97M(2)": 9.1, "CCSD(T)": 9.0}, "spread_across_methods_in_powers_of_ten": 1.2, "in_ωB97M-V": {"set_by": "the products' parting", "ΔH_kJ_per_mol": 84, "log10_of_the_prefactor_of_exp(−ΔH/RT)_per_s": 16.9}}, "400 °C": {"log10_of_the_rate_per_s": {"ωB97M-V": 10.5, "PBE0-D3(BJ)": 11.3, "r²SCAN-D4": 10.8, "ωB97M(2)": 10.3, "CCSD(T)": 10.2}, "spread_across_methods_in_powers_of_ten": 1.1, "in_ωB97M-V": {"set_by": "the products' parting", "ΔH_kJ_per_mol": 82, "log10_of_the_prefactor_of_exp(−ΔH/RT)_per_s": 16.8}}}, "species": [{"species": "HfF4(OMe2)", "name": "(dimethyl ether)tetrafluorohafnium", "formula": "C2H6F4HfO", "spin": "singlet", "starts_relaxed": {"by the learned potential": 40, "by DFT, until clearly higher": 1}, "in_PBE0-D3(BJ)": {"bonds_to_the_centre": [{"ligand": "F", "count": 3, "distances_Å": {"Hf–F": 1.91}, "bond_order": 0.78, "relaxed_force_constant_N_per_m": 378, "ligand's_intrinsic_charge_e": -0.53}, {"ligand": "F", "count": 1, "distances_Å": {"Hf–F": 1.899}, "bond_order": 0.83, "relaxed_force_constant_N_per_m": 409, "ligand's_intrinsic_charge_e": -0.5}, {"ligand": "OMe2", "count": 1, "distances_Å": {"Hf–O": 2.342}, "bond_order": 0.26, "relaxed_force_constant_N_per_m": 77, "ligand's_intrinsic_charge_e": 0.15}], "angles_degrees": {"F–Hf–F": [99, 100, 116, 120], "F–Hf–O": [80, 81, 179]}, "centre's_charge_e": {"intrinsic": 1.92, "Bader": 2.83}, "dipole_moment_D": 5.44, "highest_filled_level_eV": -9.3, "orbital_gap_eV": 8.8, "zero_point_energy_kJ_per_mol": 237.3, "entropy_at_298_K_J_per_mol_K": 451, "strongest_harmonic_infrared_bands_[cm⁻¹,km/mol]": [[624, 421], [656, 56], [946, 81], [1110, 77], [3044, 61]], "atoms_Å": "Hf 0.000 0.000 0.000; F 0.741 0.674 1.626; F -0.235 -1.821 0.488; F -1.798 0.432 -0.479; F 1.225 -0.205 -1.449; C -0.322 2.731 -1.785; O 0.264 2.254 -0.578; C 1.509 2.888 -0.305; H -0.446 3.814 -1.722; H 0.313 2.479 -2.637; H -1.294 2.255 -1.884; H 1.363 3.969 -0.265; H 2.236 2.640 -1.082; H 1.852 2.528 0.662"}}, {"species": "HfF4", "name": "hafnium tetrafluoride", "formula": "F4Hf", "spin": "singlet", "starts_relaxed": {"by the learned potential": 16, "by DFT, until clearly higher": 3}, "in_PBE0-D3(BJ)": {"bonds_to_the_centre": [{"ligand": "F", "count": 4, "distances_Å": {"Hf–F": 1.887}, "bond_order": 0.84, "relaxed_force_constant_N_per_m": 435, "ligand's_intrinsic_charge_e": -0.5}], "angles_degrees": {"F–Hf–F": [109, 110]}, "centre's_charge_e": {"intrinsic": 1.99, "Bader": 2.82}, "dipole_moment_D": 0.0, "highest_filled_level_eV": -12.18, "orbital_gap_eV": 11.22, "zero_point_energy_kJ_per_mol": 21.0, "entropy_at_298_K_J_per_mol_K": 327, "strongest_harmonic_infrared_bands_[cm⁻¹,km/mol]": [[166, 71], [661, 463]], "atoms_Å": "Hf 0.000 0.000 0.000; F 1.370 -1.040 -0.776; F 0.581 1.788 0.159; F -0.416 -0.680 1.710; F -1.536 -0.066 -1.095"}}, {"species": "Me2O", "name": "dimethyl ether", "formula": "C2H6O", "smiles": "COC", "spin": "singlet"}], "run_times": ["search over shapes, conformers and spins, with the learned potential OrbMol-v2, 3 runs (5 to 14 atoms): 13 to 74 s each on 4 vCPUs (AMD EPYC).", "PBE0-D3(BJ) relaxations and vibrations, in the DFT code (14 atoms): 283 s on 8 vCPUs (AMD EPYC).", "single points in four functionals, with PBE0's charges and bond orders, in the DFT code (14 atoms): 138 s on 8 vCPUs (AMD EPYC).", "PBE0-D3(BJ) relaxations and vibrations, in the DFT code, 2 runs (5 to 9 atoms): 11 to 334 s each on 4 vCPUs (AMD EPYC).", "single points in four functionals, with PBE0's charges and bond orders, in the DFT code, 2 runs (5 to 9 atoms): 22 to 33 s each on 4 vCPUs (AMD EPYC).", "PBE0 single points without and with spin–orbit coupling, in the DFT code (14 atoms): 10 s on 8 vCPUs (AMD EPYC).", "CCSD(T) in a triple-zeta basis, and MP2 in a quadruple-zeta one, in the DFT code (14 atoms): 449 s on 16 vCPUs (AMD EPYC).", "PBE0 single points without and with spin–orbit coupling, in the DFT code, 2 runs (5 to 9 atoms): 4 s each on 4 vCPUs (AMD EPYC).", "CCSD(T) in a triple-zeta basis, and MP2 in a quadruple-zeta one, in the DFT code, 2 runs (5 to 9 atoms): 9 to 28 s each on 8 vCPUs (AMD EPYC).", "PBE0-D3(BJ) single points of the two unrelaxed fragments, in the DFT code (5 atoms): 10 s on 4 vCPUs (AMD EPYC)."]}